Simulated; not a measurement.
{"step": "TiF2* → TiF* + F*", "covered_by": "C*, 15 in the cell, or 10.7 a nm²", "face": "Al₃Ti(110)", "about": "Part of a network of reactions for the thermal atomic layer deposition of Al3Ti on itself. The slab was cut from the crystal at rev-vdW-DF2's lattice (a = 3.833, c = 8.610 Å), and is 8.1 Å thick, with its lowest 57% of atoms held and Al outermost. In rev-vdW-DF2 it had the lowest surface energy of 23 endings of 9 low-index faces that aren't polar, each in its smallest cell, at chemical potentials midway between those of the film's equilibria with its two neighbouring solids. In rev-vdW-DF2's tests of this slab with Cl, CO and an adatom, a finer k-mesh than the energies' moved an energy of adsorption by up to 0.03 eV (1.9%), a wider cell (where the site was the same) by 0.007 eV (0.5%), and more held layers by 0.07 eV (4.5%), where the percentages are of those energies' mean size.", "method": "Plane-wave PAW DFT in our DFT code. rev-vdW-DF2 made the structures and vibrations, from starts that learned potentials proposed, and r²SCAN+rVV10, optB88-vdW and RPBE are single points on those structures. optB88-vdW is close kin to rev-vdW-DF2, so their agreement shows little. RPBE has no dispersion, so it binds large fragments too weakly, to the slab and to each other. A star marks what is adsorbed. Energies are electronic, with no zero-point energy unless they say so. PET-MAD ran with D3 dispersion. The slab is Al66Ti18, with its lowest 48 atoms held, in a cell of 1.40 nm² by 25 Å, with a dipole correction. Its k-mesh is 2×2 shifted for structures and 3×3 shifted for energies, which are extrapolated from a Gaussian smearing of 0.2 eV. Each energy had a search for lower electronic states. rev-vdW-DF2's also tested for a magnet, and the other methods have spin only where it found one. In a bond or a structure the slab's atoms are marked (s) and the layer's (l), and z is from the slab's highest atom under the layer alone. Atoms count as bonded within 1.22 times the sum of their covalent radii plus 0.1 Å, and hollows of different stacking aren't told apart. Wavenumbers are with the slab held still, so by the reduced mass the stretch of a bond to one of its atoms is too low, by up to about half where that atom is much the lighter. The layer is held still too, so the stretch of a heavy atom's bond to one of its light atoms can be several times too low. The layer's copies are spectators, and whatever the equation names is added to them. Every structure has that same count, which stay whole on the slab but are arranged anew, and its energy is taken against the layer alone, as its own search arranged it, which needn't be the lowest way. What is added can squeeze the spectators into the rest of a small cell, which can cost more than on a wide face at this coverage. Only a metal atom that is added, bare or in a complex, may bond to spectators, and not if one of its ligands is their like. Any other bond to one counts as another species, and so as another step. Whether such a layer would form, or last at a process's temperature, isn't tested here. Each reactant and product is at its lowest found, in a cell of its own with the whole layer.", "the_layer_alone_in_rev-vdW-DF2": {"copies_by_their_bonds": {"C to 4 Al and 1 Ti": 6, "C to 3 Al and 1 Ti": 4, "C to 4 Al and 2 Ti": 3, "C to 5 Al and 1 Ti": 2}, "copies_under_a_slab_atom": 9, "it_rebuilds_the_face": "It moves atoms of the slab by up to about 1.7 Å."}, "search": "The learned potential PET-MAD began 18 scans and 40 guesses with the bonds half made, tried tops in 112 further arrangements of the spectators, and refined the lowest. Another search began from a low pose of TiF2* that DFT had relaxed. DFT tried only the lowest few paths, and a lower one may exist. Moves between sites, of the spectators too, are taken to be faster than the step.", "known_errors": ["Against 15 barriers of small molecules on Ru, Rh, Ir and NiAl, derived from measurements (three are those of functionals that match molecular beams, one of them RPBE), the mean absolute error was 0.41 eV (46% of the mean size) in rev-vdW-DF2, 0.50 (55%) in r²SCAN+rVV10, 0.35 (39%) in optB88-vdW and 0.16 (18%) in RPBE. On average rev-vdW-DF2 put the 7 from the gas 0.56 eV (77%) too low, the 5 splittings on the surface 0.29 eV (31%) too low and the 3 recombinations 0.28 eV (22%) too high. In rev-vdW-DF2, 29 differences between them of over 0.2 eV (0.87 on average) were 58% off, and 86% had the right sign. So rev-vdW-DF2 missed our pass mark (0.2 eV and 25%, with differences under 50% off and 85% right in sign). RPBE met it. Trends between faces are barely tested. No measured case had a halogen, a precursor or a large ligand, or was on Mo or a silicide.", "In all 26 whole reactions that were checked against tabulated enthalpies (of metal halides, carbonyls and RuO₄), all four methods put the way from the gaseous precursor to the film too far uphill, by a mean 1.6 to 1.9 eV a molecule (47% to 57% of the mean size). Their spread doesn't show this error, and how it's shared among the steps is unknown.", "That check is of clean faces. Among spectators only two values were checked, water's binding among O on Ru and CO's barrier to burning among O on Rh (with 0.44 of a layer, against the measured 0.5), and the mean absolute error was 0.18 eV (20% of the mean size) in rev-vdW-DF2, 0.33 (37%) in r²SCAN+rVV10, 0.18 (21%) in optB88-vdW and 0.27 (30%) in RPBE. These are too few for a pass.", "A lower arrangement may exist. A fragment that is no step's reactant has seldom had such a start.", "Of 161 random states and tops on covered faces, a search twice as long from another seed found one lower by over 0.1 eV for 29 (18%), by 1.12 eV at most, and only a higher one for 25. It found one for 1 of the 2 that had none.", "In 14 random cases with no spin in the narrower cells, VASP's r²SCAN+rVV10 gave the saddles' heights over their two ends within 0.008 eV of this program's on average (1.0% of their mean size), and 0.04 eV at worst."], "outcome": "The top is a saddle that was converged on DFT's forces, with a negative curvature along its mode. DFT relaxations from its two sides gave the structures before and after it. Those could stop at 0.05 eV/Å, so either may be a shelf and no true minimum. The saddle's mode hardly changes the reacting Ti–F distance, so it's mainly another motion, such as a turn, a slide or an approach to the slab.", "top_above_the_reactants_eV": {"covered": {"rev-vdW-DF2": 0.68, "r²SCAN+rVV10": 0.77, "optB88-vdW": 0.69, "RPBE": 0.37, "range": "0.40 eV, 64% of their mean size (0.09 eV without RPBE)"}, "clean": {"rev-vdW-DF2": 1.07, "r²SCAN+rVV10": 0.98, "optB88-vdW": 1.08, "RPBE": 0.76}}, "top_above_the_products_eV": {"covered": {"rev-vdW-DF2": 0.79, "r²SCAN+rVV10": 0.96, "optB88-vdW": 1.0, "RPBE": 0.92, "range": "0.21 eV, 23% of their mean size (0.21 eV without RPBE)"}, "clean": {"rev-vdW-DF2": 0.38, "r²SCAN+rVV10": 0.44, "optB88-vdW": 0.36, "RPBE": 0.32}}, "reaction_energy_eV": {"covered": {"rev-vdW-DF2": -0.11, "r²SCAN+rVV10": -0.18, "optB88-vdW": -0.32, "RPBE": -0.55, "range": "0.44 eV, 152% of their mean size (0.21 eV without RPBE)", "signs": "agree"}, "clean": {"rev-vdW-DF2": 0.7, "r²SCAN+rVV10": 0.54, "optB88-vdW": 0.72, "RPBE": 0.44}}, "rise_of_the_top_from_the_clean_face_eV": {"rev-vdW-DF2": -2.8, "r²SCAN+rVV10": -2.85, "optB88-vdW": -2.7, "RPBE": -2.66, "range": "0.19 eV, 7% of their mean size (0.15 eV without RPBE)", "signs": "agree"}, "rates": {"about": "By transition-state theory, at kT/h over the highest in free energy of the top and the two sides, with no tunnelling, diffusion or count of equivalent paths. Where two fragments meet, a constant is per site, and is to be multiplied by both coverages. The adsorbate's atoms vibrate harmonically on a rigid slab, with imaginary modes and those under 50 cm⁻¹ raised to that, which understates the entropy of what is loosely bound. They leave out the layer's own vibrations and the entropy of its arrangements.", "°C": [200, 300, 400], "forward": {"rev-vdW-DF2_zero_point_change_to_the_top_eV": -0.02, "rev-vdW-DF2_prefactor_over_the_top_at_300_°C_per_s": "8.1e+12", "log10_rate_constant_per_s": {"rev-vdW-DF2": [5.8, 7.1, 8.0], "r²SCAN+rVV10": [4.8, 6.3, 7.3], "optB88-vdW": [5.7, 7.0, 7.9], "RPBE": [9.2, 9.8, 10.3], "range": [4.4, 3.5, 3.0], "range_without_RPBE": [1.0, 0.8, 0.7]}}, "backward": {"rev-vdW-DF2_zero_point_change_to_the_top_eV": -0.01, "rev-vdW-DF2_prefactor_over_the_top_at_300_°C_per_s": "6.0e+12", "log10_rate_constant_per_s": {"rev-vdW-DF2": [4.5, 5.9, 7.0], "r²SCAN+rVV10": [2.7, 4.5, 5.7], "optB88-vdW": [2.2, 4.0, 5.4], "RPBE": [3.1, 4.8, 6.0], "range": [2.3, 1.9, 1.6], "range_without_RPBE": [2.3, 1.9, 1.6]}}}, "in_rev-vdW-DF2": {"apart": {"TiF2*": "Ti to 5 Al and 1 Ti; F to 1 Al (×2); Ti to a spectator's C (×3)", "TiF*": "Ti to 5 Al and 1 Ti; F to 1 Al; Ti to a spectator's C (×2)", "F*": "F to 2 Al"}, "along_the_path": {"before": {"eV_against_the_top_on_the_structures_mesh": -0.66, "parting_Ti1–F3_Å": 2.12, "bonded": "Ti to 5 Al and 1 Ti; F to 1 Al (×2); Ti to a spectator's C (×3)"}, "top": {"eV_against_the_top_on_the_structures_mesh": 0.0, "parting_Ti1–F3_Å": 3.97, "bonded": "Ti to 5 Al and 1 Ti; F to 1 Al (×2); Ti to a spectator's C (×3)"}, "after": {"eV_against_the_top_on_the_structures_mesh": -0.01, "parting_Ti1–F3_Å": 3.98, "bonded": "Ti to 5 Al and 1 Ti; F to 1 Al (×2); Ti to a spectator's C (×3)"}}, "at_the_top": {"bonds_to_the_slab_Å": {"Ti1–Al(s)": [2.5, 2.96, 2.98, 3.03, 3.19], "Ti1–Ti(s)": [2.9], "F2–Al(s)": [1.82], "F3–Al(s)": [1.68]}, "own_bonds_Å": {"Ti1–F2": 2.08}, "bader_charge_e": -0.27, "bader_charges_e": {"Ti1": 1.49, "F2": -0.86, "F3": -0.9}, "work_function_eV": {"the_layer_alone": 4.18, "with_it": 4.73}, "wavenumbers_cm-1": "74 115 152 177 258 277 348 425 581", "to_the_nearest_spectators_Å": ["Ti1–C(l) 2.04", "Ti1–C(l) 2.05", "Ti1–C(l) 2.46"], "structure_Å": "Ti1 0.00 0.00 0.00; F2 -0.95 1.47 1.12; F3 -0.59 -2.89 2.66; Ti(s) -1.93 0.33 -2.14; Al(s) 0.77 0.41 -2.35; Al(s) -3.03 -0.97 0.23; Al(s) 2.55 -1.48 -0.69; Al(s) -1.77 2.39 -0.21; Al(s) -1.01 -2.57 1.06; C(l) 1.89 0.40 -0.67; C(l) -0.55 -1.24 -1.54; C(l) -0.58 1.75 -1.63"}}, "doubts": ["Some of these results are doubtful; see the notes after them."], "notes_on_the_results": {"doubts": ["TiF2*, with the layer, moves an atom of the slab by about 1.87 Å, so it doesn't simply lie on the face as that was cut.", "In rev-vdW-DF2 2 of 3 starts of TiF2* didn't stay as they were. The lowest of those moved an atom of the surface by 2.4 Å, 0.59 eV above the given state.", "TiF*, with the layer, moves an atom of the slab by about 1.78 Å, so it doesn't simply lie on the face as that was cut.", "F*, with the layer, moves an atom of the slab by about 1.5 Å, so it doesn't simply lie on the face as that was cut.", "On a rigid slab the saddle has no imaginary mode, so its lowest one is left out of the rates.", "The top, with the layer, moves an atom of the slab by about 2.1 Å, so it doesn't simply lie on the face as that was cut."]}, "run_times": ["a search for a fragment's layers with the learned potential PET-MAD (108 atoms): 3,898 s on 16 vCPUs (AMD EPYC).", "anneals by molecular dynamics, and relaxations with a learned potential, and not DFT (99 atoms): 114 s on one shared H100.", "relaxations with a learned potential, and not DFT (99 atoms): 2 s on one shared H100.", "rev-vdW-DF2 relaxation of a slab in our DFT code, 5 runs (99 atoms): 74 to 154 s each on 16 vCPUs (AMD EPYC).", "rev-vdW-DF2 single point on a slab in our DFT code, with a search for lower electronic states, 4 runs (99 to 102 atoms): 22 to 460 s each on 16 vCPUs (AMD EPYC, Intel Xeon).", "a search for a fragment's poses with the learned potential PET-MAD (87 atoms): 446 s on 16 vCPUs (Intel Xeon).", "a search for a step's saddles with the learned potential PET-MAD, 3 runs (87 to 102 atoms): 534 to 1,800 s each on 16 vCPUs (AMD EPYC, Intel Xeon).", "a search for a fragment's poses among spectators with the learned potential PET-MAD (102 atoms): 1,285 s on 16 vCPUs (Intel Xeon).", "rev-vdW-DF2 search for a saddle and its ends in our DFT code, with the learned potential PET-MAD choosing the steps, 2 runs (102 atoms): 573 to 773 s each on 16 vCPUs (AMD EPYC).", "r²SCAN+rVV10 single point on a slab in our DFT code, with a search for lower electronic states, 2 runs (99 to 102 atoms): 148 to 268 s each on 16 vCPUs (AMD EPYC, Intel Xeon).", "optB88-vdW single point on a slab in our DFT code, with a search for lower electronic states, 2 runs (99 to 102 atoms): 38 to 65 s each on 16 vCPUs (AMD EPYC).", "RPBE single point on a slab in our DFT code, with a search for lower electronic states, 2 runs (99 to 102 atoms): 88 to 105 s each on 16 vCPUs (Intel Xeon).", "rev-vdW-DF2 force constants of an adsorbate by finite differences in our DFT code (102 atoms): 247 s on 16 vCPUs (AMD EPYC)."]}